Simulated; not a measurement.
{"formula": "TeO2", "space_group": "P4_12_12", "property": "relaxed structure and formation energy", "method": {"name": "r²SCAN", "program": "our DFT code", "known_error": "On oxides and halides in our tests, it missed measured formation enthalpies by 0.07 eV per atom and volumes by 1% on average. Its competing phases and elements may have used one too. Put on one zero, their energies agreed within 0.13 meV per atom in nine of ten, but about one magnetic run in fifty ended in another state."}, "notes": ["A learned potential took the relaxation's first steps, and DFT finished it. No distortion of lower symmetry was looked for, except any that an order of spins or orbitals brings, so the crystal may be unstable against one.", "The values with spin–orbit coupling rest on a further run, with no atom moved. All the others leave it out. In our tests on six compounds, our DFT code and VASP differed by 0.01 eV per atom on average in the coupling's effect on the formation energy.", "The hull is built from a list of measured and predicted phases of these elements, in the same method. Most of those were relaxed by a learned potential and then loosely by DFT, which in a few left the potential's cell as it was.", "The formation energy is relative to trigonal Te and O₂ molecules.", "The gap in r²SCAN is typically 20 to 30% too narrow, by our tests."], "values": {"formation_energy_eV_per_atom": -1.056, "energy_above_hull_meV_per_atom": 0, "cohesive_energy_eV_per_atom": 3.71, "band_gap_eV": 3.43, "gap_is_direct": false, "least_direct_gap_eV": 3.5, "density_g_per_cm3": 5.86, "volume_Å3_per_atom": 15.07, "magnetic_order": "none", "formation_energy_with_spin_orbit_eV_per_atom": -1.037, "band_gap_with_spin_orbit_eV": 3.34, "least_direct_gap_with_spin_orbit_eV": 3.39, "dimensions_of_bonding": 3, "is_polar": false, "nearest_neighbours_Å": {"Te–O": 1.88}, "neighbours": {"Te": "4 O (2 at 1.88 and 2 at 2.13 Å, the nearest two 103° apart)", "O": "2 Te at 1.88 and 2.13 Å (139° apart)"}, "lowest_mixture_of_other_formulas": [{"formula": "Te4O9", "space_group": "R-3", "share_of_atoms": 0.963, "formation_energy_eV_per_atom": -1.032, "structure_is_from": "the Materials Project"}, {"formula": "Te", "share_of_atoms": 0.037}], "energy_above_that_mixture_meV_per_atom": -63}, "measured": ["Measured at an unlisted temperature: a = 4.808 Å and c = 7.612 Å (Journal of Physics C 21, 4611, 1988; COD 1530871). The relaxed volume is 2.8% larger. In the measured cell, the relaxed fractional coordinates put every atom within 0.03 Å of its measured place.", "The measured enthalpy of formation is −1.115 eV per atom, taken here to be of the form with space group P4_12_12 (quoted by Ceriotti et al., arXiv:0803.4056, 2008).", "The measured optical gap is 3.69 eV, from a Tauc plot for an indirect gap, at room temperature, by diffuse reflectance, on a powder, taken here to be of the form with space group P4_12_12 (Han et al., Materials Advances, 2024).", "The measured bulk modulus is 45.3 GPa, at 303 K, by resonant ultrasound spectroscopy, on a single crystal (Ogi et al., Physical Review B, 2004).", "The measured hardness is 3.96 GPa, a Vickers hardness, under 0.049 N, by microindentation, on a single crystal (Han et al., arXiv:2403.00495, 2024).", "The measured Debye temperature is 235 K, from elastic constants near 0 K, on a single crystal (Ledbetter et al., Journal of Applied Physics, 2004).", "The measured melting point is 1006 K (quoted by Han et al., Materials Advances, 2024).", "The measured Grüneisen parameter is about 0.9, at room temperature (assessed by White et al., Journal of Physics: Condensed Matter, 1990).", "The measured highest Raman-active phonon that isn't an LO mode is 786 cm⁻¹, at 85 K, by Raman scattering, on a single crystal (quoted by Ceriotti et al., arXiv:0803.4056, 2008).", "The measured static permittivity is 25.75, along c, at 4 K or below, by microwave whispering-gallery resonance, on a single crystal (Holt et al., arXiv:2607.08668, 2026).", "The measured static permittivity is 20.9, in the basal plane, at 4 K or below, by microwave whispering-gallery resonance, on a single crystal (Holt et al., arXiv:2607.08668, 2026).", "The measured refractive index is 2.348, for light of 1,060 nm polarised along c (quoted by Tretiakov et al., Acta Physica Polonica A, 2015).", "The measured refractive index is 2.204, for light of 1,060 nm polarised in the basal plane (quoted by Tretiakov et al., Acta Physica Polonica A, 2015).", "The measured elastic constants are C₁₁ = 55.8 GPa, C₁₂ = 51.1 GPa, C₁₃ = 22.9 GPa, C₃₃ = 106.6 GPa, C₄₄ = 26.6 GPa and C₆₆ = 65.8 GPa, at 303 K, by resonant ultrasound spectroscopy, on a single crystal (Ogi et al., Physical Review B, 2004).", "A measured enthalpy of formation is usually for about 298 K, and from the elements in their standard states. It includes zero-point motion and the heat that the compound and its elements take up from 0 K, which a calculated formation energy leaves out.", "Measured: band gap 3.58 eV (powder, 295 K, diffuse reflectance).", "Measured: cohesive energy 3.57 eV per atom (heats of formation).", "Measured: cohesive energy 241.8 kcal/mol, or 3.495 eV per atom.", "Measured: density 5.99 g/cm³ (tetragonal, 298 K, X-ray density).", "Measured: density 5.99 g/cm³ (paratellurite, 298 K).", "Measured: formation enthalpy -322.6 kJ/mol (298 K).", "Measured: formation enthalpy -322.7 kJ/mol, or -1.115 eV/atom (298.15 K).", "Measured: formation enthalpy -322.4 kJ/mol (298 K).", "Measured: optical gap 3.75 eV (α).", "Measured: smallest direct gap 3.79 eV (alpha-TeO2 (paratellurite), powder, diffuse reflectance spectroscopy).", "Measured: volume 14.70 Å³/atom (diffraction).", "Measured: volume 14.66 Å³/atom (diffraction)."], "structure": {"cell": {"a": 4.845, "c": 7.704}, "sites": [["Te", "4a", 0.0299, 0.0299, 0], ["O", "8b", 0.1389, 0.262, 0.184]], "relaxed_in": "r²SCAN", "before_relaxation": {"source": "a calculated one from the Materials Project", "space_group": "P2_12_12_1", "cell": {"a": 4.741, "b": 4.907, "c": 7.673}, "sites": [["Te", "4a", 0.2221, 0.0283, 0.3765], ["O", "4a", 0.0262, 0.6297, 0.9429], ["O", "4a", 0.1011, 0.2468, 0.1889]]}}, "notes_on_the_results": {"notes": ["The crystal's relaxation began in space group P2_12_12_1 with 12 atoms in the primitive cell, and ended within 0.03 Å of the higher symmetry of space group P4_12_12.", "Through its 4 O, Te shares corners with 4 Te (Te–O–Te 139°).", "Another structure of this formula, a measured one (COD 1520934) in space group P2_12_12_1, lies 1 meV per atom below the crystal, which counts as a tie, and its volume is about 5% larger.", "The relaxed crystal is itself among the listed phases, one from the Materials Project, and the Materials Project or the COD lists a sample in its space group.", "No moments survive from a start with parallel spins.", "The band gap is indirect, from a point near k = (0.33, 0, 0) to a point near k = (0.24, 0.24, 0). The least direct gap lies at a point near k = (0.24, 0.24, 0). Here k is in the reciprocal axes of the conventional cell."]}, "run_times": {"relaxation_and_ground_state": ["Our DFT code, r²SCAN single point, 2 runs (12 atoms): 8 s (75 k-points, spin-polarised) and 12 s (36 k-points) on 4 vCPUs.", "Our DFT code, r²SCAN relaxation, 2 runs (12 atoms, 75 k-points): 11 s (5 steps) and 25 s (10 steps) on 4 vCPUs.", "Our DFT code, r²SCAN relaxation (12 atoms, 216 k-points, 2 steps): 5 s on 16 vCPUs (AMD EPYC).", "Our DFT code, r²SCAN single point with band energies (12 atoms, 75 k-points, bands at 96 k-points): 6 s on 16 vCPUs (AMD EPYC).", "Our DFT code, r²SCAN single point with band energies, 2 runs (12 atoms, 75 k-points): 6 s (bands at 13 k-points) and 30 s (bands at 49 k-points) on 4 vCPUs.", "Our DFT code, r²SCAN+SOC single point with band energies (12 atoms, 36 k-points, bands at 16 k-points): 6 s on 16 vCPUs (AMD EPYC).", "Together these used 11 vCPU-minutes."]}}